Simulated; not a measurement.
{"formula": "Ca2HfTiP4", "space_group": "P2/m", "property": "band gap", "method": {"name": "HSE06, without phonons or spin–orbit coupling", "program": "dft", "known_error": "In our tests HSE06 closed several narrow gaps, of up to 0.3 eV, and an optical one of 0.75 eV. A zero can also be false where the real crystal has a lower symmetry."}, "values": {"band_gap_eV": 0.0}, "structure": {"cell": {"a": 6.531, "b": 3.771, "c": 6.903, "beta": 108.4}, "sites": [["Ca", "1a", 0, 0, 0], ["Ca", "1e", 0.5, 0.5, 0], ["Hf", "1f", 0, 0.5, 0.5], ["Ti", "1g", 0.5, 0, 0.5], ["P", "2m", 0.2464, 0, 0.7189], ["P", "2n", 0.2687, 0.5, 0.2858]], "relaxed_in": "r²SCAN", "starting_structure": "a calculated one from the Alexandria database"}, "ground_state": {"method": "r²SCAN", "program": "dft", "energy_above_hull_meV_per_atom": 31, "band_gap_eV": 0.0, "band_gap_with_spin_orbit_eV": 0.0, "magnetic_order": "none"}, "run_times": {"this_property": ["HSE06 single point with band energies (8 atoms, 96 k-points, bands at 4 k-points): 26 s on 16 vCPUs (AMD EPYC)."]}}